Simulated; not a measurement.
{"formula": "Zr2Cu5Zn5", "space_group": "Pmmm", "property": "optical response and colour of a metal", "method": {"name": "r²SCAN", "program": "dft", "known_error": "In our tests on 21 metals, its reflectance near 633 nm missed the measured one by 4 percentage points in the median, but by 19 to 28 in copper, TiN and AuAl₂, and in an earlier test by 38 in VN."}, "notes": ["The spectrum is that of independent particles, without local fields or spin–orbit coupling. The free electrons' damping isn't calculated, but taken as 0.1 eV. The transitions between bands are smeared by 0.1 eV, and their lifetimes, which would smooth peaks and dips, are left out.", "A reflectance is a flat surface's at normal incidence, and the colour is that of its mirror reflection in daylight. They and ε are means over polarisations. The film is free-standing and has that mean ε, and the sunlight is AM1.5G. The sphere is far smaller than the wavelength, and a value for a range is a mean over photon energy.", "r²SCAN puts the filled d bands of Cu too high, so any transitions from them begin too low, in a true metal by some tenths of an eV.", "The lowest plasmon is taken as the first energy at which ε₁ rises through zero with an ε₂ under 2, or under 5 if that zero is sharp. The strongest peak of energy loss can lie far higher. Over 8 eV ε₁ often grazes zero, so the plasmon can be many eV wide, and another zero could have counted. Its energy hasn't been tested against measurement."], "structure": {"cell": {"a": 4.115, "b": 4.93, "c": 8.479}, "sites": [["Zr", "1a", 0, 0, 0], ["Zr", "1g", 0, 0.5, 0.5], ["Cu", "1d", 0.5, 0, 0.5], ["Cu", "2q", 0, 0, 0.3356], ["Cu", "2r", 0, 0.5, 0.1663], ["Zn", "1f", 0.5, 0.5, 0], ["Zn", "4v", 0.5, 0.25, 0.2549]], "relaxed_in": "r²SCAN", "starting_structure": "a calculated one from the Alexandria database"}, "values": {"unscreened_plasma_energy_of_free_electrons_eV": 4.27, "least_unscreened_plasma_energy_over_polarisations_eV": 3.63, "polarisation_of_plasmon_and_onset": "along a", "lowest_plasmon_eV": 13.63, "interband_onset_eV": null, "reflectance_percent": {"450 nm": 45, "550 nm": 54, "633 nm": 64, "650 nm": 65}, "permittivity_at_633_nm": {"ε1": -9.4, "ε2": 16}, "interband_ε2": {"0.5 eV": 74, "0.75 eV": 50, "1 eV": 39, "1.25 eV": 37, "1.5 eV": 27, "2 eV": 15, "3 eV": 11, "5 eV": 11}, "plasmonic_quality_−ε1/ε2_at_633_nm": 0.6, "colour_CIELAB": {"L*": 79, "a*": 6, "b*": 10, "C*": 11}, "sunlight_absorbed_by_an_opaque_piece_percent": 38, "daylight_through_a_10_nm_film_percent": 34, "width_of_hyperbolic_range_eV": 0.0, "absorption_of_a_small_sphere_in_water_um2_per_um3": {"400 to 700 nm": 20, "700 to 1350 nm": 4.6}, "mean_interband_ε2_from_800_to_2500_nm": 43}, "ground_state": {"method": "r²SCAN", "program": "dft", "energy_above_hull_meV_per_atom": 4, "magnetic_order": "none"}, "notes_on_the_results": {"notes": ["The free electrons' plasma energy is 4.27 eV (5.0 along a, 4.0 along b and 3.6 along c). The plasmon is given for light polarised along a, where the crystal conducts best. That polarisation's ε₁ first rises through zero at 2.31 eV, but with an ε₂ of 6.6 that is too damped to count as a plasmon. The lowest zero that is sharp, or has little loss, is the plasmon at 13.63 eV.", "Up to 8 eV, the mean ε₂ of the transitions between bands has a local peak of 12 at 4.3 eV. For light polarised along a, the ε₂ of the transitions between bands is already over 1 at 0.3 eV, the lowest energy that is looked at, so no onset is given. A clear window, in which it stays under 1 just above the plasmon, is looked for only where the plasmon lies under 5 eV.", "At 633 nm, depending on the polarisation, it reflects 60% along a, 66% along b and 66% along c, a contrast of 6 points.", "The absorption of a small sphere of it in water has no strong, clear peak between 0.5 and 5 eV, but rises to 50 μm² per μm³ by 5 eV. The sphere's plasmon needs ε₁ near −3.5 and a small ε₂.", "From 2.32 eV to 3.84 eV, ε₁ is negative for one polarisation and positive for another, and that is the widest of several such stretches. But to count as hyperbolic it has to be larger in size than ε₂ in both, and no such range is 0.05 eV wide. Within that stretch it comes nearest at 2.44 eV, where ε is 2.9 + 6.6i along a, −4.8 + 11i along b and −5.1 + 12i along c."]}, "run_times": {"this_property": ["r²SCAN single point with independent-particle optics (12 atoms, 378 k-points, 189-point k-mesh for the optics, 156 bands, k·p interpolation between the k-points): 2.5 min on 4 vCPUs (AMD EPYC)."]}}